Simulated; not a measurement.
{"formula": "C15H15FN2O3", "space_group": "P-1", "property": "electric field gradients and quadrupole couplings", "method": {"name": "r²SCAN+rVV10", "program": "dft", "known_error": "In our tests on 74 crystals, 83 quadrupole couplings of various elements lay typically 10% from the measured ones, and within 25% four times in five, though small ones can be far off."}, "notes": ["The gradients are for atoms at rest. Vzz is the tensor's principal value of largest size. A coupling is the size of eQVzz/h, for the isotope's tabulated quadrupole moment Q (Stone, IAEA, INDC(NDS)-0833, 2021). A site's number counts its element's sites in the structure's order.", "Our tests had no ²H, and no ¹⁴N in a molecule. Where water or a CH₃, NH₃ or NH₄ group turns, a measured coupling is an average, and can be far smaller.", "The remaining notes are on the crystal's structure and ground state.", "In a crystal of molecules, the gap in r²SCAN+rVV10 was typically 35 to 45% narrower than by G₀W₀ in our tests."], "caution": "Some of these results are doubtful; see the notes after them.", "structure": {"cell": {"a": 5.825, "b": 10.773, "c": 11.708, "alpha": 106.16, "beta": 101.37, "gamma": 106.04}, "sites": [["C", "2i", 0.0087, 0.1849, 0.0919], ["C", "2i", 0.0281, 0.3905, 0.2652], ["C", "2i", 0.1707, 0.76, 0.1799], ["C", "2i", 0.1904, 0.6722, 0.9598], ["C", "2i", 0.244, 0.8882, 0.2958], ["C", "2i", 0.2595, 0.7991, 0.0757], ["C", "2i", 0.2723, 0.4993, 0.3257], ["C", "2i", 0.2687, 0.2987, 0.5488], ["C", "2i", 0.3063, 0.3841, 0.669], ["C", "2i", 0.3171, 0.588, 0.4475], ["C", "2i", 0.3836, 0.995, 0.7646], ["C", "2i", 0.4522, 0.3099, 0.4885], ["C", "2i", 0.4612, 0.5142, 0.2675], ["C", "2i", 0.4567, 0.1233, 0.8802], ["C", "2i", 0.4746, 0.0322, 0.6607], ["H", "2i", 0.0315, 0.2953, 0.8548], ["H", "2i", 0.1288, 0.9738, 0.0802], ["H", "2i", 0.1435, 0.9558, 0.2757], ["H", "2i", 0.1848, 0.8579, 0.3699], ["H", "2i", 0.1565, 0.3718, 0.7114], ["H", "2i", 0.1811, 0.9434, 0.7334], ["H", "2i", 0.1713, 0.5753, 0.4924], ["H", "2i", 0.2584, 0.6881, 0.201], ["H", "2i", 0.3667, 0.1947, 0.8597], ["H", "2i", 0.3754, 0.0953, 0.6292], ["H", "2i", 0.411, 0.2423, 0.3934], ["H", "2i", 0.4298, 0.4471, 0.1735], ["H", "2i", 0.3986, 0.0966, 0.9564], ["H", "2i", 0.4275, 0.9388, 0.5803], ["H", "2i", 0.4625, 0.9207, 0.7881], ["O", "2i", 0.1336, 0.6385, 0.6861], ["O", "2i", 0.1397, 0.145, 0.1586], ["O", "2i", 0.2649, 0.5765, 0.9491], ["N", "2i", 0.0263, 0.688, 0.8664], ["N", "2i", 0.1228, 0.878, 0.0286], ["F", "2i", 0.0438, 0.1999, 0.4874]], "relaxed_in": "r²SCAN+rVV10", "starting_structure": "a measured one from the Crystallography Open Database"}, "values": {"sites": {"C1": {"Vzz_1e21_V_per_m2": 2.27, "asymmetry": 0.87}, "C2": {"Vzz_1e21_V_per_m2": -3.6, "asymmetry": 0.81}, "C3": {"Vzz_1e21_V_per_m2": 1.07, "asymmetry": 0.46}, "C4": {"Vzz_1e21_V_per_m2": 3.49, "asymmetry": 0.86}, "C5": {"Vzz_1e21_V_per_m2": 0.57, "asymmetry": 0.95}, "C6": {"Vzz_1e21_V_per_m2": 2.81, "asymmetry": 0.21}, "C7": {"Vzz_1e21_V_per_m2": 1.73, "asymmetry": 0.77}, "C8": {"Vzz_1e21_V_per_m2": -4.77, "asymmetry": 0.52}, "C9": {"Vzz_1e21_V_per_m2": 2.3, "asymmetry": 0.25}, "C10": {"Vzz_1e21_V_per_m2": 3.77, "asymmetry": 0.19}, "C11": {"Vzz_1e21_V_per_m2": 0.74, "asymmetry": 0.97}, "C12": {"Vzz_1e21_V_per_m2": 2.52, "asymmetry": 0.29}, "C13": {"Vzz_1e21_V_per_m2": 3.69, "asymmetry": 0.11}, "C14": {"Vzz_1e21_V_per_m2": 1.04, "asymmetry": 0.27}, "C15": {"Vzz_1e21_V_per_m2": -0.49, "asymmetry": 0.38}, "H1": {"Vzz_1e21_V_per_m2": 2.71, "asymmetry": 0.05, "isotope": "2H", "quadrupole_coupling_size_MHz": 0.187, "highest_NQR_line_MHz": 0.143}, "H2": {"Vzz_1e21_V_per_m2": 2.79, "asymmetry": 0.22, "isotope": "2H", "quadrupole_coupling_size_MHz": 0.193, "highest_NQR_line_MHz": 0.155}, "H3": {"Vzz_1e21_V_per_m2": 2.69, "asymmetry": 0.02, "isotope": "2H", "quadrupole_coupling_size_MHz": 0.186, "highest_NQR_line_MHz": 0.14}, "H4": {"Vzz_1e21_V_per_m2": 2.76, "asymmetry": 0.03, "isotope": "2H", "quadrupole_coupling_size_MHz": 0.191, "highest_NQR_line_MHz": 0.144}, "H5": {"Vzz_1e21_V_per_m2": 2.9, "asymmetry": 0.05, "isotope": "2H", "quadrupole_coupling_size_MHz": 0.201, "highest_NQR_line_MHz": 0.153}, "H6": {"Vzz_1e21_V_per_m2": 2.76, "asymmetry": 0.02, "isotope": "2H", "quadrupole_coupling_size_MHz": 0.191, "highest_NQR_line_MHz": 0.144}, "H7": {"Vzz_1e21_V_per_m2": 2.81, "asymmetry": 0.03, "isotope": "2H", "quadrupole_coupling_size_MHz": 0.194, "highest_NQR_line_MHz": 0.147}, "H8": {"Vzz_1e21_V_per_m2": 2.71, "asymmetry": 0.02, "isotope": "2H", "quadrupole_coupling_size_MHz": 0.187, "highest_NQR_line_MHz": 0.142}, "H9": {"Vzz_1e21_V_per_m2": 2.71, "asymmetry": 0.02, "isotope": "2H", "quadrupole_coupling_size_MHz": 0.187, "highest_NQR_line_MHz": 0.141}, "H10": {"Vzz_1e21_V_per_m2": 2.73, "asymmetry": 0.02, "isotope": "2H", "quadrupole_coupling_size_MHz": 0.188, "highest_NQR_line_MHz": 0.142}, "H11": {"Vzz_1e21_V_per_m2": 2.81, "asymmetry": 0.06, "isotope": "2H", "quadrupole_coupling_size_MHz": 0.194, "highest_NQR_line_MHz": 0.148}, "H12": {"Vzz_1e21_V_per_m2": 2.83, "asymmetry": 0.05, "isotope": "2H", "quadrupole_coupling_size_MHz": 0.196, "highest_NQR_line_MHz": 0.149}, "H13": {"Vzz_1e21_V_per_m2": 2.71, "asymmetry": 0.03, "isotope": "2H", "quadrupole_coupling_size_MHz": 0.187, "highest_NQR_line_MHz": 0.142}, "H14": {"Vzz_1e21_V_per_m2": 2.78, "asymmetry": 0.01, "isotope": "2H", "quadrupole_coupling_size_MHz": 0.192, "highest_NQR_line_MHz": 0.145}, "H15": {"Vzz_1e21_V_per_m2": 2.67, "asymmetry": 0.02, "isotope": "2H", "quadrupole_coupling_size_MHz": 0.184, "highest_NQR_line_MHz": 0.139}, "O1": {"Vzz_1e21_V_per_m2": -17.2, "asymmetry": 0.32, "isotope": "17O", "quadrupole_coupling_size_MHz": 10.6, "highest_NQR_line_MHz": 3.12}, "O2": {"Vzz_1e21_V_per_m2": -11.9, "asymmetry": 0.76, "isotope": "17O", "quadrupole_coupling_size_MHz": 7.37, "highest_NQR_line_MHz": 2.03}, "O3": {"Vzz_1e21_V_per_m2": -14.9, "asymmetry": 0.03, "isotope": "17O", "quadrupole_coupling_size_MHz": 9.21, "highest_NQR_line_MHz": 2.76}, "N1": {"Vzz_1e21_V_per_m2": -7.78, "asymmetry": 0.12, "Vzz_axis": "at 83° to its shortest bond (to C)", "isotope": "14N", "quadrupole_coupling_size_MHz": 3.84, "highest_NQR_line_MHz": 3.0}, "N2": {"Vzz_1e21_V_per_m2": -8.15, "asymmetry": 0.31, "Vzz_axis": "at 90° to the line to its nearest atom, an H", "isotope": "14N", "quadrupole_coupling_size_MHz": 4.03, "highest_NQR_line_MHz": 3.34}, "F": {"Vzz_1e21_V_per_m2": 26.9, "asymmetry": 0.24}}}, "ground_state": {"method": "r²SCAN+rVV10", "program": "dft", "energy_above_hull_meV_per_atom": 196, "magnetic_order": "none"}, "notes_on_the_results": {"notes": ["By Löwdin's projections, N1's p orbital along the axis of Vzz holds 1.57 electrons, and the two across it 1.20 each on average; N2's p orbital along the axis of Vzz holds 1.63 electrons, and the two across it 1.24 each on average. These counts move charge from anions to cations, so they compare only between sites with like neighbours, and to about 0.03 electron. In our tests such counts followed large changes of a gradient, but not always those of about 10%.", "Where the asymmetry is near 1, Vzz's sign and axis say little.", "The remaining notes are on the crystal's structure and ground state.", "Its volume ends 7% smaller than in the measured structure from which it began. The calculation leaves out thermal and zero-point expansion."]}, "run_times": {"this_property": ["r²SCAN+rVV10 single point with electric field gradients (72 atoms, 80 k-points): 49 s on 16 vCPUs (Intel Xeon).", "r²SCAN+rVV10 single point (72 atoms, 80 k-points): 61 s on 16 vCPUs (Intel Xeon).", "Together these used 29 vCPU-minutes."]}}